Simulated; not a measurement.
{"formula": "Ca2Ir2Sn", "space_group": "C2/c", "property": "relaxed structure and formation energy", "method": {"name": "r²SCAN", "program": "our DFT code", "known_error": "On alloys and other crystals with few anions or none in our tests, it missed measured formation enthalpies by 0.05 eV per atom and volumes by 1.5% on average. Its competing phases and elements may have used one too. Put on one zero, their energies agreed within 0.13 meV per atom in nine of ten, but about one magnetic run in fifty ended in another state."}, "notes": ["A learned potential took the relaxation's first steps, and DFT finished it. No distortion of lower symmetry was looked for, except any that an order of spins or orbitals brings, so the crystal may be unstable against one.", "The values with spin–orbit coupling rest on a further run, with no atom moved. All the others leave it out. In our tests on six compounds, our DFT code and VASP differed by 0.01 eV per atom on average in the coupling's effect on the formation energy.", "The hull is built from a list of measured and predicted phases of these elements, in the same method. Most of those were relaxed by a learned potential and then loosely by DFT, which in a few left the potential's cell as it was.", "In our tests the cohesive energies of 22 transition metals missed by 0.4 eV per atom on average, and a compound carries its elements' errors in proportion.", "The states at the Fermi level are averaged over about 0.1 eV.", "The formation energy is relative to fcc Ca, fcc Ir and grey Sn.", "Our list of phases has no other structure of this formula, so none was compared.", "r²SCAN puts grey tin, the reference for Sn, about 0.1 eV per atom too far below white tin, the metal (against the real difference in Mehl et al., arXiv:2010.07168). So a metal's formation energy can be about 0.1 eV too high for each Sn atom, as our fit to measured intermetallics also finds, with a wide scatter. That changes its energy above the hull only where elemental Sn is a competing phase."], "structure": {"cell": {"a": 10.092, "b": 5.762, "c": 7.932, "beta": 103.63}, "sites": [["Ca", "8f", 0.1461, 0.1428, 0.1446], ["Ir", "8f", 0.1429, 0.3445, 0.5101], ["Sn", "4e", 0, 0.6087, 0.25]], "relaxed_in": "r²SCAN", "before_relaxation": {"source": "a calculated one from the Open Quantum Materials Database", "space_group": "C2/c", "cell": {"a": 10.171, "b": 5.786, "c": 7.989, "beta": 103.67}, "sites": [["Ca", "8f", 0.1463, 0.1427, 0.1448], ["Ir", "8f", 0.1428, 0.3454, 0.5099], ["Sn", "4e", 0, 0.6107, 0.25]]}}, "values": {"formation_energy_eV_per_atom": -0.651, "energy_above_hull_meV_per_atom": 0, "cohesive_energy_eV_per_atom": 4.99, "band_gap_eV": 0.0, "states_at_fermi_level_per_eV_per_atom": 0.18, "unenhanced_sommerfeld_coefficient_mJ_per_K2_per_mol_of_atoms": 0.41, "density_g_per_cm3": 8.64, "volume_Å3_per_atom": 22.41, "magnetic_order": "none", "formation_energy_with_spin_orbit_eV_per_atom": -0.634, "band_gap_with_spin_orbit_eV": 0.0, "states_at_fermi_level_with_spin_orbit_per_eV_per_atom": 0.17, "dimensions_of_bonding": 3, "is_polar": false, "nearest_neighbours_Å": {"Ir–Ir": 2.46, "Ir–Sn": 2.66, "Ca–Ir": 3.0}, "neighbours": {"Ca": "6 Ir at 3.00 to 3.20 Å, 4 Sn at 3.26 to 3.59 Å and 5 Ca (2 at 3.67 and 3 at 3.72 Å)", "Ir": "1 Ir at 2.46 Å, 2 Sn at 2.66 and 2.69 Å and 6 Ca at 3.00 to 3.20 Å", "Sn": "4 Ir (2 at 2.66 and 2 at 2.69 Å) and 8 Ca at 3.26 to 3.59 Å"}, "lowest_mixture_of_other_formulas": [{"formula": "Ca3Ir2Sn2", "space_group": "Pbcm", "share_of_atoms": 0.7, "formation_energy_eV_per_atom": -0.69, "structure_is_from": "Alexandria"}, {"formula": "CaIr2", "space_group": "P6_3/mmc", "share_of_atoms": 0.3, "formation_energy_eV_per_atom": -0.545, "structure_is_by_analogy": true}], "energy_above_that_mixture_meV_per_atom": -5}, "notes_on_the_results": {"notes": ["The relaxed crystal is itself among the listed phases, one built by analogy with a form of Ca₂Ir₂Si.", "No lower state came from starting with parallel spins.", "It has no gap, as the valence and conduction bands overlap, by at least 0.43 eV.", "With spin–orbit coupling it has no gap, as the valence and conduction bands overlap by at least 0.30 eV. Without it there is none, as they overlap by at least 0.43 eV. The two overlaps come from different k-points, so a change in them needn't all be the coupling's."]}, "run_times": {"relaxation_and_ground_state": ["The learned potential PET-MAD, first guess at the structure, which DFT may not use (10 atoms): 19 s on 4 vCPUs (AMD EPYC).", "Our DFT code, r²SCAN single point, 2 runs (10 atoms): 14 s (144 k-points, light settings) and 21 s (48 k-points, spin-polarised) on 4 vCPUs (AMD EPYC).", "Our DFT code, r²SCAN single point, 3 runs (10 atoms): from 9 s (144 k-points, spin-polarised, light settings) to 17 s (400 k-points) on 16 vCPUs (AMD EPYC), summing to 42 s.", "Our DFT code, r²SCAN relaxation (10 atoms, 192 k-points, 6 steps): 16 s on 16 vCPUs (AMD EPYC).", "Our DFT code, r²SCAN single point with band energies, 2 runs (10 atoms, 200 k-points): 11 s (bands at 28 k-points) and 24 s (bands at 297 k-points) on 16 vCPUs (AMD EPYC).", "Our DFT code, r²SCAN single point with density of states (10 atoms, 90 k-points, 720-point k-mesh for the density of states): 20 s on 16 vCPUs (AMD EPYC).", "Our DFT code, r²SCAN+SOC single point with density of states (10 atoms, 90 k-points, 720-point k-mesh for the density of states): 52 s on 16 vCPUs (AMD EPYC).", "Our DFT code, r²SCAN+SOC single point with band energies (10 atoms, 90 k-points, bands at 12 k-points): 18 s on 16 vCPUs (AMD EPYC).", "Together these used 52 vCPU-minutes."]}}